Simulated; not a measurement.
{"formula": "LiSi2As3", "space_group": "Cc", "property": "spin–orbit splittings at the band edges", "method": {"name": "r²SCAN with spin–orbit coupling", "program": "dft", "known_error": "In our tests on 11 semiconductors with no atom heavier than tellurium, r²SCAN's split-off energies were typically 5% under the measured ones (in Carrier and Wei, arXiv:cond-mat/0403409), while its gaps are usually too narrow, and its spin splittings have had only one test against measurement (Sakano et al., arXiv:1205.3005)."}, "notes": ["The bands, and so the gap, were made self-consistent with spin–orbit coupling, with no atom moved.", "Coordinates of k are in the reciprocal axes of the conventional cell."], "caution": "Some of these results are doubtful; see the notes after them.", "values": {"r²SCAN_gap_without_the_coupling_eV": 0.9, "r²SCAN_gap_with_the_coupling_eV": 0.86, "valence_top_at": "near k = (0, 0.04, 0)", "conduction_bottom_at": "near k = (0.32, 0.99, −0.32)", "valence_spin_splitting_meV": 14, "valence_spin_splitting_coefficient_α_eV_Å": 0.34, "conduction_spin_splitting_meV": 5}, "structure": {"cell": {"a": 6.758, "b": 11.993, "c": 6.653, "beta": 107.92}, "sites": [["Li", "4a", 0, 0.0748, 0], ["Si", "4a", 0.0032, 0.2572, 0.5114], ["Si", "4a", 0.4757, 0.0862, 0.5086], ["As", "4a", 0.113, 0.4244, 0.3856], ["As", "4a", 0.12, 0.1009, 0.3817], ["As", "4a", 0.1243, 0.2542, 0.8923]], "relaxed_in": "r²SCAN", "starting_structure": "a calculated one from the Alexandria database"}, "ground_state": {"method": "r²SCAN", "program": "dft", "energy_above_hull_meV_per_atom": 32, "magnetic_order": "none"}, "notes_on_the_results": {"notes": ["Without the coupling, the valence edge at Γ has three levels within 457 meV. With it, the second pair of levels there lies 283 meV lower than the first, and the third 537 meV lower. The closest fit to one threefold level has a split-off energy of 239 meV. That doesn't count as a value, since levels so far apart may be unrelated, and fit by chance.", "Without the coupling, the conduction edge isn't a threefold level that lies clear of the other bands, so it gets no split-off energy.", "Spins at the valence edge: the band's two branches lie 14 meV apart. The edge lies 0.022 Å⁻¹ from Γ, where time reversal makes them meet, and 4.0 meV higher than the band there. Near Γ they part by 2αk, with a linear coefficient α of 0.34 eV Å along [0 1 0], 0.13 along [1 0 −3], and next to nothing at right angles to both. The spins mix Rashba's pattern with Dresselhaus's. Their component along any one axis makes up at most 89% of their squared length, with each direction of k weighted by its splitting squared. Rashba's pattern makes up 55% of the spins' squared length, with the same weights.", "Spins at the conduction edge: the band's two branches lie 4.8 meV apart. The edge is a valley away from the k-points at which time reversal makes them meet, so it has no linear coefficient. Of such points the band comes nearest to the edge at the zone-boundary point k = (0, 1, 0), 10 meV higher, near which its branches part by 2αk, with α of 0.11 eV Å along [1 0 1] and next to nothing across it.", "The remaining notes are on the crystal's structure and ground state.", "At its size, the gap in r²SCAN is typically 20 to 40% too narrow, by our tests, and can be under half the real one."]}, "run_times": {"this_property": ["r²SCAN+SOC single point with band energies (12 atoms, 4×4×4 k-mesh, with a search for the band edges over many further k-points): 56 s on 16 vCPUs (Intel Xeon)."]}}